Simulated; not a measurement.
{"formula": "Ga3AlN4", "space_group": "Pm", "property": "point defect", "of": {"defect": "N on Al's site"}, "method": {"name": "r²SCAN supercell at one k-point, searched from several starting structures in PBEsol, corrected for its size, and set against HSE06's band edges", "program": "VASP 6.6.1, with our DFT code for the band edges and the permittivity, and pydefect 0.10.1 for the correction", "known_error": "This sort of defect wasn't checked systematically, but donors' levels deeper than 0.1 eV were 0.4 eV from measured ones on average, and anion vacancies' 0.6 eV; formation energies were 0.5 eV off for Schottky and Frenkel pairs, nearly all in halides, and a like calculation of neutral oxygen vacancies was 0.8 eV off."}, "notes": ["Charges from +2 to −2 were calculated, in a supercell of 64 atoms whose images lie 9.8 Å apart. There, at one mean-value k-point, away from Γ, VASP relaxed 17 defect structures with PBEsol, and then, with r²SCAN, the best at each charge that the defect held. A relaxation stops, often at its first step in the second functional, once it is predicted to gain under 4 meV more in the first or 8 meV in the second, and that gain is counted. One that runs out of steps may have up to 50 meV left. The size correction (after Kumagai and Oba) uses a static permittivity of 9.0 to 10.1 by axis.", "N₂ is taken as no richer than at 1000 K and 1 bar, and all else is at 0 K.", "The remaining notes are on the crystal's structure and ground state.", "The gap in r²SCAN is typically 20 to 30% too narrow, by our tests."], "caution": "Some of these results are doubtful; see the notes after them.", "values": {"host_band_gap_eV": 3.72, "stable_charges": [2, 1, 0, -1, -2], "transition_levels": [{"charges": "+2/+1", "above_valence_band_eV": 0.63, "below_conduction_band_eV": 3.08}, {"charges": "+1/0", "above_valence_band_eV": 1.98, "below_conduction_band_eV": 1.73}, {"charges": "0/-1", "above_valence_band_eV": 2.15, "below_conduction_band_eV": 1.57}, {"charges": "-1/-2", "above_valence_band_eV": 3.49, "below_conduction_band_eV": 0.23}], "formation_energy_with_fermi_level_at_valence_band_top_eV": {"+2": 6.44, "+1": 7.07, "0": 9.06, "-1": 11.21, "-2": 14.7}, "formation_energy_with_fermi_level_in_mid_gap_eV": 8.93, "growth_for_these_energies": {"favours_the_defect": "most", "chemical_potentials_from_elements_at_0_K_eV": {"N": -1.03, "Al": -2.23}, "in_equilibrium_with": ["N₂ gas at 1000 K and 1 bar", "solid GaN from the Materials Project"]}, "opposite_growth": {"chemical_potentials_from_elements_at_0_K_eV": {"N": -1.31, "Al": -1.96}, "in_equilibrium_with": ["elemental Ga", "solid AlN from the Materials Project"], "adds_to_formation_energy_eV": 0.55}, "unpaired_electrons": {"+2": 0, "+1": 1, "0": 0, "-1": 1, "-2": 0}, "capture_of_a_carrier": {"charge_before": 0, "captures": "hole", "zero_phonon_line_eV": 1.98, "relaxation_energy_eV": 0.52, "mean_phonon_energy_meV": 65, "huang_rhys_factor": 8.1, "classical_barrier_to_nonradiative_capture_eV": 1.02, "emission_peak_if_radiative_eV": 1.46, "emission_width_at_300_K_eV": 0.47}}, "structure": {"cell": {"a": 5.139, "b": 3.163, "c": 5.477, "beta": 90.04}, "sites": [["Ga", "1a", 0, 0, 0], ["Ga", "1a", 0.4994, 0, 0.6653], ["Ga", "1b", 0.0001, 0.5, 0.4964], ["Al", "1b", 0.4987, 0.5, 0.1642], ["N", "1a", 0.3819, 0, 0.0055], ["N", "1a", 0.879, 0, 0.6653], ["N", "1b", 0.3798, 0.5, 0.4909], ["N", "1b", 0.8675, 0.5, 0.1642]], "relaxed_in": "r²SCAN", "starting_structure": "a calculated one from the Materials Project"}, "ground_state": {"method": "r²SCAN", "program": "our DFT code", "energy_above_hull_meV_per_atom": 4, "magnetic_order": "none"}, "notes_on_the_results": {"notes": ["Aligned by the mean electrostatic potential, HSE06's valence-band top lies 0.58 eV below r²SCAN's, and its conduction-band bottom 0.26 eV above r²SCAN's, whose gap is 2.88 eV with the supercell's settings. Unless it is said below, a deep level stays put while those edges move, so its depth changes by that edge's shift.", "At a charge of +2, it has 4 N at 1.52 to 1.61 Å, where Al had 4 N at 1.90 Å. At a charge of +1, with one unpaired electron and 71% of the atoms' spin on two N, it has 3 N at 1.48 Å, where Al had 4 N at 1.90 Å (of which 1 N is now 2.49 Å away), and lies 0.4 Å off the site. At a charge of 0, it has 3 N at 1.52 to 1.56 Å, where Al had 4 N at 1.90 Å (of which 1 N is now 2.64 Å away), and lies 0.3 Å off the site. At a charge of −1, with one unpaired electron and 70% of the atoms' spin on one N, it has 2 N at 1.48 Å, where Al had 4 N at 1.90 Å (of which 2 N are now 2.67 to 2.83 Å away), and lies 0.6 Å off the site, and one N atom has moved 0.8 Å away from the defect's site. At a charge of −2, it has 2 N at 1.56 Å, where Al had 4 N at 1.90 Å (of which 2 N are now 2.84 to 3.09 Å away), and lies 1.0 Å off the site, and one N atom has moved 0.9 Å away from the defect's site.", "These energies put the crystal 4 meV per atom above its competing phases of other formulas, which is within the functional's error, so it is taken as level with them, which narrows the chemical potentials' range or fixes them.", "At a charge of 0 the defect can capture a hole from the valence-band top, which frees 1.98 eV. The atoms then move, by 1.4 amu^½ Å in mass-weighted distance, and give 0.52 eV to phonons, so the emission peaks at 1.46 eV. Of that relaxation, 0.18 eV is the correction for the cell's size, mostly for the ions' polarisation beyond it. The motion and its forces are only those within the cell. By the forces that set off that motion, the phonons' mean energy is 65 meV, and so the Huang–Rhys factor is 8.1. That makes the band 0.43 eV wide at half its height in the cold, and 0.47 eV at 300 K. The two states' parabolas cross 1.0 eV up, which is the classical barrier to capture without light. Any error in HSE06's gap passes into these energies. Stiff modes rule the phonons' mean energy, so the Huang–Rhys factor is a lower bound. In our tests in GaN, this method's emission peaks were 0.15 to 0.9 eV too low.", "That near the conduction-band bottom, and at so high a charge, (−1/−2) may not lie in the gap at all, given the error of the correction for the cell's size.", "The level (−1/−2) lies inside r²SCAN's own conduction band, and would leave the gap if it moved with that edge to HSE06's. The charge 0 is stable by only 0.08 eV, which is within this method's error, so it may not be stable at all. Only the nearest neighbours are listed, so longer bonds may be left out. HSE06 often makes so wide a gap too narrow, by a few tenths of an eV or, in the widest, by over 2 eV, so levels may lie further from one edge or both than is given, and one just inside the true gap may be missed. The edges' error also passes into the formation energies of charged states, and of those with a shallow or localised carrier.", "The remaining notes are on the crystal's structure and ground state.", "An estimate puts this formula's other structure higher. It rests on a stored DFT result in our DFT code's r²SCAN."]}, "run_times": {"this_property": ["Our DFT code, r²SCAN single point (8 atoms, 90 k-points): 5 s on 4 vCPUs (AMD EPYC 9R45).", "Our DFT code, HSE06 single point with band energies (8 atoms, 108 k-points, bands at 1 k-point): 26 s on 16 vCPUs (Intel Xeon).", "Our DFT code, r²SCAN single point with band energies (8 atoms, 216 k-points, bands at 4 k-points): 6 s on 4 vCPUs (AMD EPYC 9R45).", "Our DFT code, r²SCAN DFPT Γ-point phonons, permittivity and Born charges with their ground state (8 atoms, 168 k-points, further k-points of its own for the field's response): 50 s on 4 vCPUs (Intel Xeon Platinum 8488C).", "pydefect, finite-size charge corrections, 18 runs: 2 s each on 4 vCPUs (Intel Xeon), summing to 36 s.", "Its runs, timed or not, include those on the perfect crystal, and any on an element, but not those behind its hull of competing phases."]}}